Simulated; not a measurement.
{"formula": "K3NaZr2Te6", "space_group": "C2/m", "property": "band gap under pressure", "method": {"name": "r²SCAN+rVV10, from cells of slightly less and more volume with the shape and atoms relaxed, at 0 K", "program": "dft", "known_error": "In our tests of r²SCAN on nine mostly stiff crystals without moments, the gap's dE/d ln V was on average 1.0 eV from the measured one and its dE/dP 7 meV per GPa, though a soft crystal's error per GPa can be many times that."}, "notes": ["The slopes leave out spin–orbit coupling, which can change them.", "The remaining notes are on the crystal's structure and ground state.", "Without spin–orbit coupling, a narrow gap in r²SCAN+rVV10 of a compound of Sb, Te, Hg or Tl can be too wide as well as too narrow.", "With spin–orbit coupling a gap in r²SCAN+rVV10 is usually too narrow, so it needn't be nearer the real one than the gap without."], "caution": "Some of these results are doubtful; see the notes after them.", "structure": {"cell": {"a": 7.567, "b": 13.126, "c": 8.405, "beta": 107.47}, "sites": [["K", "2a", 0, 0, 0], ["K", "4g", 0, 0.3444, 0], ["Na", "2d", 0, 0.5, 0.5], ["Zr", "4h", 0, 0.169, 0.5], ["Te", "4i", 0.2093, 0, 0.7003], ["Te", "8j", 0.2511, 0.1795, 0.293]], "relaxed_in": "r²SCAN+rVV10", "starting_structure": "a calculated one from the Open Quantum Materials Database"}, "values": {"gap_slope_with_pressure_meV_per_GPa": -79.1, "gap_slope_with_log_volume_eV": 2.3, "least_direct_gap_slope_with_log_volume_eV": 0.32, "hydrostatic_bulk_modulus_GPa": 29.1}, "ground_state": {"method": "r²SCAN+rVV10", "program": "dft", "energy_above_hull_meV_per_atom": 0, "band_gap_eV": 1.14, "band_gap_with_spin_orbit_eV": 0.89, "magnetic_order": "none"}, "notes_on_the_results": {"notes": ["With 2% less and more volume (steps of 0.02 in ln V), and the shape and atoms relaxed, the pressure changes by +0.61 and −0.55 GPa, which is a bulk modulus of 29.1 GPa. Each 1% of volume changes a by 0.32%, b by 0.33% and c by 0.36%, and the angles too.", "The r²SCAN+rVV10 gap changes by −47 meV when squeezed and by +45 meV when stretched, so dE/d ln V is 2.30 eV and dE/dP is −79.1 meV per GPa.", "The least direct gap changes by −6 meV when squeezed and by +7 meV when stretched, so its dE/d ln V is 0.32 eV and its dE/dP is −11.0 meV per GPa.", "A slope of under 1 eV in the volume is within the method's error, so even its sign is unsure."]}, "run_times": {"this_property": ["r²SCAN+rVV10 relaxation in a fixed cell, 7 runs (12 atoms, 100 k-points): from 7 s (1 step) to 12 s (3 steps) on 16 vCPUs (AMD EPYC), summing to 68 s.", "r²SCAN+rVV10 single point with band energies, 3 runs (12 atoms, 3×3×3 k-mesh, bands at 35 k-points): 4 to 7 s each on 16 vCPUs (AMD EPYC), summing to 16 s.", "Together these used 22 vCPU-minutes."]}}